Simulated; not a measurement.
{"formula": "PaOCl2", "space_group": "Pbam", "property": "a calculation that gave no result", "of": {"calculation": "small strains"}, "method": {"name": "small strains, for the crystal as relaxed in r²SCAN", "program": "The DFT code for the ground state"}, "notes": ["The remaining notes are on the crystal's structure and ground state.", "Few compounds of Pa have been made, so a missing competing phase is likelier than usual.", "A partly filled 5f shell has several states in r²SCAN, and a calculation can end in one that is up to 0.1 eV per atom above the lowest, with another gap and another ranking of the magnetic orders.", "r²SCAN puts the filled 5f levels of protactinium too high and the empty ones too low, so the real gap may be much wider than r²SCAN's, as it was by 1.5 to 2 eV in our tests of three dioxides.", "With spin–orbit coupling a gap in r²SCAN is usually too narrow, so it needn't be nearer the real one than the gap without.", "r²SCAN can choose the wrong magnetic order, or give one to a crystal that really has none."], "caution": "The crystal's structure or ground state is in some doubt; see the notes after the results.", "structure": {"cell": {"a": 15.507, "b": 18.087, "c": 4.01}, "sites": [["Pa", "4g", 0.1672, 0.2521, 0], ["Pa", "4g", 0.2166, 0.0285, 0], ["Pa", "4h", 0.1564, 0.6658, 0.5], ["O", "4g", 0.2379, 0.6509, 0], ["O", "4h", 0.2216, 0.2397, 0.5], ["O", "4h", 0.2281, 0.5581, 0.5], ["Cl", "4g", 0.0649, 0.5852, 0], ["Cl", "4g", 0.0737, 0.119, 0], ["Cl", "4g", 0.1355, 0.783, 0], ["Cl", "4g", 0.1754, 0.4054, 0], ["Cl", "4h", 0.0359, 0.2817, 0.5], ["Cl", "4h", 0.1208, 0.9568, 0.5]], "relaxed_in": "r²SCAN", "starting_structure": "a calculated one from the Materials Project"}, "ground_state": {"method": "r²SCAN", "program": "dft", "energy_above_hull_meV_per_atom": 0, "magnetic_order": "antiferromagnetic"}, "notes_on_the_results": {"notes": ["A strained cell's calculation didn't finish.", "The remaining notes are on the crystal's structure and ground state.", "The ground state's moments on protactinium are the spins alone, without the orbital moments that spin–orbit coupling brings. The real moments on protactinium, and their order, may be quite different, or they may vanish.", "The ground state's band edges weren't searched for again with spin–orbit coupling, so its gap with that may be too wide."]}, "run_times": {"this_calculation": ["r²SCAN relaxation in a fixed cell for the elastic constants, with its SCF unconverged, 2 runs (48 atoms, 108 k-points, spin-polarised): 51 to 52 min each on 16 vCPUs (Intel Xeon).", "r²SCAN relaxation in a fixed cell for the elastic constants, unfinished (48 atoms, 108 k-points, spin-polarised): 6.4 h on 16 vCPUs (Intel Xeon).", "Together these used 130 vCPU-hours."]}}